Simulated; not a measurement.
{"formula": "MgGa2O4", "space_group": "Imma", "property": "point defect", "of": {"defect": "interstitial O"}, "method": {"name": "r²SCAN supercell at one k-point, searched from several starting structures in PBEsol, corrected for its size, and set against HSE06's band edges", "program": "VASP 6.6.1, with our DFT code for the band edges and the permittivity, and pydefect 0.10.1 for the correction"}, "notes": ["Charges from +2 to −2 were calculated, in a supercell of 84 atoms whose images lie 10.1 Å apart. There, at one mean-value k-point, away from Γ, VASP relaxed 16 defect structures with PBEsol, and then, with r²SCAN, the best at each charge that the defect held. A relaxation stops, often at its first step in the second functional, once it is predicted to gain under 4 meV more in the first or 8 meV in the second, and that gain is counted. One that runs out of steps may have up to 50 meV left. The size correction (after Kumagai and Oba) uses a static permittivity of 9.1 to 10.5 by axis.", "O₂ is taken as no richer than at 1000 K and 1 bar, and all else is at 0 K.", "The remaining notes are on the crystal's structure and ground state.", "The gap in r²SCAN is typically 20 to 30% too narrow, by our tests."], "caution": "Some of these results are doubtful; see the notes after them.", "structure": {"cell": {"a": 5.814, "b": 5.898, "c": 8.241}, "sites": [["Mg", "4c", 0.25, 0.25, 0.25], ["Ga", "4a", 0, 0, 0], ["Ga", "4e", 0, 0.25, 0.6347], ["O", "8h", 0, 0.009, 0.2375], ["O", "8i", 0.2359, 0.25, 0.0003]], "relaxed_in": "r²SCAN", "starting_structure": "a calculated one from the Materials Project"}, "values": {"host_band_gap_eV": 4.55, "stable_charges": [1, 0, -2], "further_charges_may_be_stable": true, "transition_levels": [{"charges": "+1/0", "above_valence_band_eV": 1.26, "below_conduction_band_eV": 3.29}, {"charges": "0/-2", "above_valence_band_eV": 3.71, "below_conduction_band_eV": 0.84}], "formation_energy_with_fermi_level_at_valence_band_top_eV": {"+1": 2.47, "0": 3.73, "-1": 7.63, "-2": 11.15}, "formation_energy_with_fermi_level_in_mid_gap_eV": 3.73, "growth_for_these_energies": {"favours_the_defect": "most", "chemical_potentials_from_elements_at_0_K_eV": {"O": -1.1}, "in_equilibrium_with": ["O₂ gas at 1000 K and 1 bar"]}, "opposite_growth": {"chemical_potentials_from_elements_at_0_K_eV": {"O": -3.59}, "in_equilibrium_with": ["elemental Ga", "solid MgO from the Materials Project"], "adds_to_formation_energy_eV": 2.49}, "unpaired_electrons": {"+1": 1, "0": 0, "-2": 0}, "capture_of_a_carrier": {"charge_before": 1, "captures": "electron", "zero_phonon_line_eV": 3.29, "relaxation_energy_eV": 1.08, "mean_phonon_energy_meV": 84, "huang_rhys_factor": 12.8, "classical_barrier_to_nonradiative_capture_eV": 1.14, "emission_peak_if_radiative_eV": 2.21, "emission_width_at_300_K_eV": 0.74}}, "ground_state": {"method": "r²SCAN", "program": "our DFT code", "energy_above_hull_meV_per_atom": 6, "magnetic_order": "none"}, "notes_on_the_results": {"notes": ["Aligned by the mean electrostatic potential, HSE06's valence-band top lies 0.83 eV below r²SCAN's, and its conduction-band bottom 0.28 eV above r²SCAN's, whose gap is 3.44 eV with the supercell's settings. Unless it is said below, a deep level stays put while those edges move, so its depth changes by that edge's shift.", "The level (0/−2) takes more than one electron at once (negative U), and there the charge −1 lies 0.19 eV higher.", "At a charge of −2, it has 2 Ga at 1.80 to 1.83 Å, 2 Mg at 2.11 to 2.17 Å and 1 O at 2.15 Å. At a charge of 0, it has 1 O at 1.44 Å. At a charge of +1, with one unpaired electron and 62% of the atoms' spin on two O, it has 1 O at 1.36 Å. At a charge of +2, it has 1 O at 1.36 Å.", "From its element at 0 K, whatever else that would form, it costs 1.10 eV less.", "At a charge of +1 the defect can capture an electron from the conduction-band bottom, which frees 3.29 eV. The atoms then move, by 1.4 amu^½ Å in mass-weighted distance, and give 1.08 eV to phonons, so the emission peaks at 2.21 eV. Of that relaxation, 0.35 eV is the correction for the cell's size, mostly for the ions' polarisation beyond it. The motion and its forces are only those within the cell. By the forces that set off that motion, the phonons' mean energy is 84 meV, and so the Huang–Rhys factor is 13. That makes the band 0.71 eV wide at half its height in the cold, and 0.74 eV at 300 K. The two states' parabolas cross 1.1 eV up, which is the classical barrier to capture without light. Any error in HSE06's gap passes into these energies. Stiff modes rule the phonons' mean energy, so the Huang–Rhys factor is a lower bound. In our tests in GaN, this method's emission peaks were 0.15 to 0.9 eV too low.", "At a charge of +2, but for the move of the valence-band top to HSE06's, holes are bound hardly more deeply than in the perfect crystal, if at all, and may lie on the host. So that charge isn't counted. Whether a charge more positive than +1 is stable isn't known, since that turns on an energy that this method can't give.", "These numbers aren't settled, and are only for information. With the Fermi level at the valence-band top, the formation energy came out at 2.28 eV at a charge of +2. Counted from the valence-band top, the runs put the level (+2/+1) at 0.19 eV.", "Each charge's spin was chosen at a k-point that splits degenerate levels, and in PBEsol unless another came close there, so a higher one may be the true one. Only its likeliest places were calculated, so a lower one may have been missed. Only the nearest neighbours are listed, so longer bonds may be left out. HSE06 often makes so wide a gap too narrow, by a few tenths of an eV or, in the widest, by over 2 eV, so levels may lie further from one edge or both than is given, and one just inside the true gap may be missed. The edges' error also passes into the formation energies of charged states, and of those with a shallow or localised carrier.", "The remaining notes are on the crystal's structure and ground state.", "The crystal lies 6 meV per atom above another structure of this formula, one from OQMD in space group P4_122."], "on_the_method": {"known_error": "This sort of defect wasn't checked systematically, but donors' levels deeper than 0.1 eV were 0.4 eV from measured ones on average, and anion vacancies' 0.6 eV; formation energies were 0.5 eV off for Schottky and Frenkel pairs, nearly all in halides, and a like calculation of neutral oxygen vacancies was 0.8 eV off."}}, "run_times": {"this_property": ["Our DFT code, r²SCAN single point (14 atoms, 4×4×4 k-mesh): 5 s on 4 vCPUs (Intel Xeon 6975P-C).", "Our DFT code, HSE06 single point with band energies (14 atoms, 48 k-points, bands at 1 k-point): 23 s on 16 vCPUs (AMD EPYC).", "Our DFT code, r²SCAN single point with band energies (14 atoms, 5×5×5 k-mesh, bands at 4 k-points): 8 s on 4 vCPUs (AMD EPYC).", "Our DFT code, r²SCAN DFPT Γ-point phonons, permittivity and Born charges with their ground state (14 atoms, 4×4×4 k-mesh, further k-points of its own for the field's response): 25 s on 16 vCPUs (AMD EPYC).", "pydefect, finite-size charge corrections, 16 runs: 2 s each on 4 vCPUs (AMD EPYC), summing to 32 s.", "Its runs, timed or not, include those on the perfect crystal, and any on an element, but not those behind its hull of competing phases."]}}